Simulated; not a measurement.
{"formula": "CuGaOS", "space_group": "P2_1/c", "property": "point defect", "of": {"defect": "F on O's site"}, "method": {"name": "r²SCAN supercell at one k-point, searched from several starting structures in PBEsol, relaxed in VASP, given its energies by single points in our DFT code, corrected for its size, and set against HSE06's band edges", "program": "VASP 6.6.1 for the supercells' structures, with our DFT code for their energies, our DFT code for the band edges and the permittivity, and pydefect 0.10.1 for the correction", "known_error": "Twenty donors' levels were 0.15 eV from measured ones on average, but the seven deeper than 0.1 eV were 0.4 off and the worst 1.4; formation energies were 0.5 eV off for Schottky and Frenkel pairs, nearly all in halides, and a like calculation of neutral oxygen vacancies was 0.8 eV off. All those tests but the oxygen vacancies' had VASP's energies for the supercells, and not our DFT code's. The cells weren't relaxed again in our DFT code, which would usually change the energies only slightly."}, "notes": ["Only the nearest neighbours are listed, so longer bonds may be left out.", "The remaining notes are on the crystal's structure and ground state.", "r²SCAN puts Cu's and Ag's filled d levels too high, so such a compound's gap is typically 0.6 to 1.1 eV too narrow, and can close."], "caution": "Some of these results are doubtful; see the notes after them.", "values": {"host_band_gap_eV": 1.34, "stable_charges": [1, -1], "transition_levels": [{"charges": "+1/-1", "above_valence_band_eV": 0.78, "below_conduction_band_eV": 0.56}], "formation_energy_with_fermi_level_at_valence_band_top_eV": {"+1": 0.94, "-1": 2.49}, "formation_energy_with_fermi_level_in_mid_gap_eV": 1.61, "growth_for_these_energies": {"favours_the_defect": "most", "chemical_potentials_from_elements_at_0_K_eV": {"F": -3.37, "O": -2.47}, "in_equilibrium_with": ["the phases into which the crystal would decompose, in its place", "elemental Cu", "solid Cu₃S₂ (structure by analogy)", "solid Ga₂O₃ from the Materials Project", "solid CuGaS₂ from the Materials Project", "solid GaF₃ from the Materials Project"]}}, "structure": {"cell": {"a": 8.685, "b": 5.255, "c": 5.884, "beta": 86.36}, "sites": [["Cu", "4e", 0.0231, 0.2452, 0.4938], ["Ga", "4e", 0.3911, 0.0846, 0.6725], ["O", "4e", 0.468, 0.1907, 0.3785], ["S", "4e", 0.1461, 0.5139, 0.2384]], "relaxed_in": "r²SCAN", "starting_structure": "a calculated one from the Open Quantum Materials Database"}, "ground_state": {"method": "r²SCAN", "program": "our DFT code", "energy_above_hull_meV_per_atom": 90, "magnetic_order": "none"}, "notes_on_the_results": {"notes": ["Charges from +1 to −1 were calculated, in a supercell of 64 atoms whose images lie 10.5 Å apart. There, at one mean-value k-point, away from Γ, VASP relaxed twelve defect structures with PBEsol, and then, with r²SCAN, the best at each charge that the defect held. A relaxation stops, often at its first step in the second functional, once it is predicted to gain under 4 meV more in the first or 8 meV in the second, and that gain is counted. One that runs out of steps may have up to 50 meV left. The size correction (after Kumagai and Oba) uses a static permittivity of 8.4 to 11.0 by axis, from our DFT code's perturbation theory with r²SCAN. That functional gives this crystal a direct gap of only 0.44 eV, so the permittivity is a rough one, from a coarse k-mesh that avoids the points of high symmetry.", "Aligned by the mean electrostatic potential, HSE06's valence-band top lies 0.66 eV below r²SCAN's, and its conduction-band bottom 0.23 eV above r²SCAN's, whose gap is 0.45 eV with the supercell's settings. Unless it is said below, a deep level stays put while those edges move, so its depth changes by that edge's shift.", "The formation energies and levels are from single points in our DFT code with r²SCAN, at the same k-point, on the structures that VASP relaxed: the perfect cell's and the defect's at charges of +1 and −1. The elements' energies are our DFT code's too, as the chemical potentials are. The structures, the spins and the orbitals that decide which states count are VASP's. So are r²SCAN's own gap and band edges above.", "The level (+1/−1) takes more than one electron at once (negative U), and there the charge 0 lies 0.53 eV higher by a hydrogen-like estimate.", "At a charge of +1, it has 3 Ga at 2.01 to 2.12 Å, where O had 3 Ga at 1.85 to 1.91 Å. At a charge of −1, it has 2 Ga at 1.88 to 2.09 Å, where O had 3 Ga at 1.85 to 1.91 Å (of which 1 Ga is now 2.93 Å away), and lies 1.6 Å off the site.", "These energies put the crystal 90 meV per atom above its competing phases of other formulas, so it is taken as level with them, which narrows the chemical potentials' range or fixes them.", "F₂ and O₂ are taken as no richer than at 1000 K and 1 bar, and all else is at 0 K. No growth is in equilibrium with so unstable a crystal. Its own atoms' chemical potentials are on average 0.09 eV higher than those that are used, and one element's may be many times that, which would shift the formation energies, but not the levels."]}, "run_times": {"this_property": ["Our DFT code, r²SCAN single point (16 atoms, 36 k-points): 6 s on 4 vCPUs (AMD EPYC 9R45).", "Our DFT code, HSE06 single point (16 atoms, 75 k-points): 1.7 min on 16 vCPUs (Intel Xeon).", "Our DFT code, r²SCAN single point with band energies (16 atoms, 80 k-points, bands at 4 k-points): 20 s on 4 vCPUs (Intel Xeon).", "Our DFT code, r²SCAN DFPT permittivity and Born charges with their ground state (16 atoms, 32 k-points): 90 s on 16 vCPUs (AMD EPYC).", "Our DFT code, r²SCAN DFPT Γ-point phonons with their ground state (16 atoms, 32 k-points): 19 min on 16 vCPUs (Intel Xeon).", "pydefect, finite-size charge corrections, 11 runs: 2 to 4 s each on 4 vCPUs (AMD EPYC), summing to 35 s.", "Our DFT code, r²SCAN single point, 3 runs (64 atoms, 1 k-point): from 24 s to 63 s (both of those: charged cell) on 4 vCPUs (Intel Xeon), summing to 2.5 min.", "Its runs, timed or not, include those on the perfect crystal, and any on an element, but not those behind its hull of competing phases."]}}